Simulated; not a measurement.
{"formula": "Mn2VF6", "space_group": "P4_2/mnm", "property": "electronic permittivity and Born charges", "method": {"name": "HSE06 perturbation theory, with the ions held, on the structure from r²SCAN+U (U = 1.7 eV on Mn and 1 eV on V), in its magnetic order", "program": "dft", "known_error": "In our tests of HSE06 on 15 magnetic insulators, beside four in which it gave no value or didn't finish, the electronic permittivity was typically 6% from the measured one, and no crystal's mean error was much over 10%, except in two compounds of Eu, whose values were 20 and 51% too high."}, "notes": ["The indices and the reflectance, at normal incidence, hold well below the gap and above the vibrations, and the polarisability is by Clausius and Mossotti's relation. A single permittivity is a mean over directions, and the single index and the reflectance follow from the mean electronic permittivity. The principal indices are listed lowest first, and the birefringence is their spread.", "Tensors have x along a and y in the plane of a and b, and a Born tensor is that of the atom at its site's listed position, with a row for each direction of the field. An element's sites are numbered in the structure's order.", "The structure's stability wasn't tested in HSE06.", "The remaining notes are on the crystal's structure and ground state.", "In our tests on five chlorides and bromides, the gap in r²SCAN with a U was up to 1.5 eV too narrow. We have tested no fluoride, whose gap may be several eV too narrow.", "r²SCAN+U can choose the wrong magnetic order, or give one to a crystal that really has none."], "values": {"electronic_permittivity": 2.32, "refractive_index": 1.52, "principal_refractive_indices": [1.515, 1.515, 1.537], "birefringence": 0.022, "reflectance_below_the_gap": 0.043, "electronic_polarisability_Å3_per_formula_unit": 8.51, "electronic_permittivity_tensor": [[2.29, 0, 0], [0, 2.29, 0], [0, 0, 2.36]], "born_charges_e": [{"site": "Mn", "mean": 2.38, "tensor": [[2.29, 0.17, 0], [0.17, 2.29, 0], [0, 0, 2.55]]}, {"site": "V", "mean": 2.09, "tensor": [[1.99, 0.2, 0], [0.2, 1.99, 0], [0, 0, 2.27]]}, {"site": "F1", "mean": -1.14, "tensor": [[-1.12, -0.46, 0], [-0.46, -1.12, 0], [0, 0, -1.18]]}, {"site": "F2", "mean": -1.14, "tensor": [[-1.08, -0.43, -0.04], [-0.43, -1.08, -0.04], [-0.04, -0.04, -1.25]]}]}, "structure": {"cell": {"a": 4.859, "c": 9.896}, "sites": [["Mn", "4e", 0, 0, 0.3339], ["V", "2a", 0, 0, 0], ["F", "4f", 0.3031, 0.3031, 0], ["F", "8j", 0.3069, 0.3069, 0.3354]], "relaxed_in": "r²SCAN+U (U = 1.7 eV on Mn and 1 eV on V)", "starting_structure": "a calculated one from the Alexandria database"}, "ground_state": {"method": "r²SCAN+U", "program": "dft", "energy_above_hull_meV_per_atom": 2, "magnetic_order": "antiferromagnetic"}, "run_times": {"this_property": ["HSE06 single point (18 atoms, 18 k-points, spin-polarised): 30 s on 16 vCPUs (AMD EPYC).", "HSE06 DFPT permittivity and Born charges with their ground state (18 atoms, 18 k-points, further k-points of its own for the field's response, spin-polarised): 8.8 min on 16 vCPUs (AMD EPYC).", "Together these used 2.5 vCPU-hours."]}}